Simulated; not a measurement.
{"formula": "C18H16S2", "space_group": "P-1", "property": "Bader charges", "method": {"name": "r²SCAN+rVV10, with Bader's analysis of the density", "program": "our DFT code", "known_error": "In our tests on over 100 crystals, our DFT code's and VASP's mean charges of an element differed by 0.01 e in the median, and by about 0.3 e at most, in perchlorates, where our DFT code's match a calculation with all the electrons."}, "notes": ["Sites are numbered by element in the order of the structure's list, and are given only where an element's atoms differ by 0.05 e or more.", "A Bader charge is not an oxidation state: in a salt it's usually smaller, and in an alloy it also counts how the atoms share the space.", "Our own script averages the atoms' charges, and gives any maximum of the density on a bond between two like atoms of a non-metal or metalloid to those atoms."], "caution": "The crystal's structure or ground state is in some doubt; see the notes after the results.", "structure": {"cell": {"a": 3.895, "b": 9.124, "c": 9.782, "alpha": 106, "beta": 89.51, "gamma": 96.9}, "sites": [["C", "2i", 0.0416, 0.1035, 0.1943], ["C", "2i", 0.0558, 0.9858, 0.0647], ["C", "2i", 0.0714, 0.7567, 0.8016], ["C", "2i", 0.0725, 0.6328, 0.6645], ["C", "2i", 0.1793, 0.8424, 0.0589], ["C", "2i", 0.1827, 0.7336, 0.9283], ["C", "2i", 0.2945, 0.9036, 0.3167], ["C", "2i", 0.2974, 0.8066, 0.1856], ["C", "2i", 0.4239, 0.6543, 0.1709], ["H", "2i", 0.1882, 0.4023, 0.3834], ["H", "2i", 0.1692, 0.5316, 0.681], ["H", "2i", 0.2338, 0.6721, 0.586], ["H", "2i", 0.2223, 0.5582, 0.1274], ["H", "2i", 0.2799, 0.6258, 0.9225], ["H", "2i", 0.3791, 0.8728, 0.4093], ["H", "2i", 0.3581, 0.3611, 0.9008], ["H", "2i", 0.5087, 0.6466, 0.2744], ["S", "2i", 0.1602, 0.0832, 0.36]], "relaxed_in": "r²SCAN+rVV10", "starting_structure": "a measured one from the Crystallography Open Database"}, "values": {"mean_charges_e": {"C": -0.05, "H": 0.03, "S": 0.19}, "charges_of_unlike_sites_e": {"C1": -0.19, "C2": 0.02, "C3": 0.03, "C4": -0.02, "C5": 0.0, "C6": -0.04, "C7": -0.26, "C8": 0.05, "C9": -0.01, "H1": 0.02, "H2": 0.02, "H3": 0.03, "H4": 0.02, "H5": 0.03, "H6": 0.08, "H7": 0.03, "H8": 0.01}, "mean_basin_volumes_Å3": {"C": 9.8, "H": 6.6, "S": 23.1}}, "ground_state": {"method": "r²SCAN+rVV10", "program": "our DFT code", "energy_above_hull_meV_per_atom": 124, "magnetic_order": "none"}, "notes_on_the_results": {"notes": ["The remaining notes are on the crystal's structure and ground state.", "In our tests on crystals of molecules, so narrow a gap in r²SCAN+rVV10 was typically 25 to 40% narrower than HSE06's, which may itself be too narrow."]}, "run_times": {"this_property": ["Our DFT code, r²SCAN+rVV10 single point with Bader charges (36 atoms, 120 k-points): 16 s on 16 vCPUs (Intel Xeon)."]}}